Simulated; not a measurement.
{"formula": "LiAlSi2O6", "space_group": "C2/c", "property": "the elastic constants, and the bulk, shear and Young's moduli", "method": {"name": "small strains, starting from the crystal as relaxed in BLYP", "program": "our DFT code", "run_in": "BLYP", "as_run": ["Our DFT code strained the relaxed crystal, in BLYP."], "in_general": "The cell is strained slightly along each independent direction, its atoms are relaxed, and the elastic constants are read from the stresses, in the ground state's own method and magnetic order. The moduli are Hill's means for a dense polycrystal at 0 K. They say how a perfect crystal gives at first, and nothing of when it yields or breaks. Our DFT code, VASP or ABINIT gives the forces and stresses, and our own scripts fit the constants to them. Outside our DFT code they also relax the atoms, and they correct VASP's stress for its cutoff."}, "notes": ["Our DFT code strained the relaxed crystal, in BLYP."], "structure": {"cell": {"a": 9.719, "b": 8.54, "c": 5.305, "beta": 111.09}, "sites": [["Li", "4e", 0, 0.2344, 0.25], ["Al", "4e", 0, 0.5981, 0.25], ["Si", "8f", 0.2063, 0.0925, 0.7386], ["O", "8f", 0.1102, 0.4173, 0.1401], ["O", "8f", 0.132, 0.2631, 0.6979], ["O", "8f", 0.1468, 0.0193, 0.4308]], "relaxed_in": "BLYP", "starting_structure": "a measured one from the Crystallography Open Database"}, "values": {"bulk_modulus_in_GPa": 119, "shear_modulus_in_GPa": 67, "Young's_modulus_in_GPa": 169}, "notes_on_the_results": {"notes": ["Elastic constants in GPa (atoms relaxed under strains of about 1%, x along a and y in the plane of a and b): C₁₁ = 189, C₁₂ = 68.2, C₁₃ = 96.3, C₂₂ = 176, C₂₃ = 78.1, C₃₃ = 245, C₄₄ = 92.7, C₅₅ = 94.0, C₆₆ = 49.2, C₁₅ = 36.7, C₂₅ = 8.2, C₃₅ = −18.1, C₄₆ = 11.1.", "A polycrystal, by Hill's mean: bulk modulus 119 GPa, shear modulus 66.8 GPa, Young's modulus 169 GPa, Poisson's ratio 0.26."]}, "run_times": {"this_calculation": ["Our DFT code, BLYP relaxation in a fixed cell for the elastic constants, 9 runs (20 atoms, 96 k-points): from 11 s (3 steps) to 49 s (11 steps) on 16 vCPUs, summing to 3.8 min."]}}